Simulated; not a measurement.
{"formula": "BaSb", "space_group": "P-62m", "property": "effective masses", "method": {"name": "r²SCAN+rVV10 without spin–orbit coupling or phonons, as the bare bands' conductivity masses, averaged over each edge's carriers at 300 K", "program": "The DFT code and BoltzTraP2 26.3.1", "known_error": "In our tests against HSE06 with spin–orbit coupling, r²SCAN's mean masses were 8% off for the electrons of 12 semiconductors and 13% off for the holes of nine, which were mostly too light."}, "notes": ["A carrier's mass is the harmonic mean over directions.", "The distance to the next band is the least at one k-point, among the states within 0.1 eV of the edge.", "Spin–orbit coupling on its heavy atoms can change the masses markedly.", "Spin–orbit coupling splits a degenerate valence top, and can make the holes' density-of-states mass lighter.", "The remaining notes are on the crystal's structure and ground state.", "With spin–orbit coupling a gap in r²SCAN+rVV10 is usually too narrow, so it needn't be nearer the real one than the gap without."], "caution": "The crystal's structure or ground state is in some doubt; see the notes after the results.", "values": {"electron_mass_mₑ": 0.22, "electron_masses_by_direction_mₑ": {"in the ab plane": 1.7, "along c": 0.081}, "electron_density_of_states_mass_mₑ": 0.54, "effective_density_of_conduction_states_at_300_K_per_cm3": 1e+19, "conduction_bottom_at": "A", "distance_to_the_next_conduction_band_eV": 0.24, "hole_mass_mₑ": 0.74, "hole_masses_by_direction_mₑ": {"in the ab plane": 1.1, "along c": 0.46}, "hole_density_of_states_mass_mₑ": 1.2, "effective_density_of_valence_states_at_300_K_per_cm3": 3.2e+19, "valence_top_at": "Γ", "distance_to_the_next_valence_band_eV": 0.0}, "structure": {"cell": {"a": 9.282, "c": 6.895}, "sites": [["Ba", "3f", 0.3137, 0, 0], ["Ba", "3g", 0.6482, 0, 0.5], ["Sb", "2e", 0, 0, 0.2925], ["Sb", "4h", "1/3", "2/3", 0.2125]], "relaxed_in": "r²SCAN+rVV10", "starting_structure": "a calculated one from the Open Quantum Materials Database"}, "ground_state": {"method": "r²SCAN+rVV10", "program": "dft", "energy_above_hull_meV_per_atom": 2, "magnetic_order": "none"}, "notes_on_the_results": {"notes": ["Two bands meet at the valence top.", "The remaining notes are on the crystal's structure and ground state.", "In r²SCAN+rVV10, a gap as narrow as this crystal's is often half the real one, or less."]}, "run_times": {"this_property": ["r²SCAN+rVV10 single point with band energies, 6 runs (12 atoms, 80 k-points): from 13 s (bands at 20 k-points) to 60 s (bands at 320 k-points) on 16 vCPUs (AMD EPYC), summing to 4.0 min.", "BoltzTraP2, band interpolation and Boltzmann transport (12 atoms, 8 bands, 491 irreducible k-points): 20 s on 4 vCPUs (Intel Xeon).", "Together these used 65 vCPU-minutes."]}}